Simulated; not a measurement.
{"formula": "MgGa2SiN4", "space_group": "I-42m", "property": "Seebeck coefficient against doping and temperature", "of": {"carriers": "holes"}, "method": {"name": "Boltzmann equation at a constant relaxation time, on HSE06's bands with spin–orbit coupling, as our own script fitted them to its levels and r²SCAN's", "program": "The DFT code and BoltzTraP2 26.3.1"}, "notes": ["BoltzTraP2 interpolated the bands from 200 k-points that symmetry leaves distinct, and misses further points near the edges by about 1 meV.", "Each mass is that of one parabolic band with as many holes and the same conductivity or Seebeck coefficient.", "The values without an axis are for grains of all orientations side by side.", "While one sign of carrier conducts, the coefficient depends on how the relaxation time changes with energy, and not on its length. The second set of values has scattering in proportion to the density of states, which in doped crystals missed measurements by more, nearly always falling short, and sometimes had the wrong sign.", "Doping only moves the Fermi level in the static crystal's bands, which is crude at 10²¹ per cm³. Phonon drag and polarons are left out, and whether the crystal can be so doped or so heated isn't calculated.", "The remaining notes are on the crystal's structure and ground state.", "The gap in r²SCAN is typically 20 to 30% too narrow, by our tests."], "caution": "Some of these results are doubtful; see the notes after them.", "structure": {"cell": {"a": 4.538, "c": 8.505}, "sites": [["Mg", "2a", 0, 0, 0], ["Ga", "4d", 0, 0.5, 0.25], ["Si", "2b", 0, 0, 0.5], ["N", "8i", 0.2211, 0.2211, 0.3793]], "relaxed_in": "r²SCAN", "starting_structure": "a calculated one from the Alexandria database"}, "values": {"net_doping_per_cm3": [1e+18, 1e+19, 1e+20, 1e+21], "seebeck_coefficient_microvolt_per_K": {"300 K": [576, 380, 204, 133], "600 K": [762, 565, 373, 213], "900 K": [839, 641, 444, 256]}, "seebeck_coefficient_with_scattering_by_density_of_states_microvolt_per_K": {"300 K": [495, 298, 117, -8], "600 K": [618, 420, 227, 69], "900 K": [708, 510, 314, 139]}, "seebeck_coefficient_by_axis_microvolt_per_K": {"a": {"300 K": [579, 383, 208, 145], "600 K": [775, 577, 386, 224], "900 K": [849, 651, 454, 265]}, "c": {"300 K": [574, 377, 199, 119], "600 K": [748, 550, 358, 200], "900 K": [825, 627, 430, 243]}}, "conductivity_over_relaxation_time_1e18_per_ohm_m_s": {"300 K": [0.025, 0.25, 2.3, 17], "600 K": [0.017, 0.17, 1.7, 15], "900 K": [0.013, 0.13, 1.3, 12]}, "conductivity_over_relaxation_time_by_axis_1e18_per_ohm_m_s": {"a": {"300 K": [0.019, 0.19, 1.7, 14], "600 K": [0.014, 0.14, 1.4, 13], "900 K": [0.011, 0.11, 1.1, 11]}, "c": {"300 K": [0.037, 0.37, 3.4, 24], "600 K": [0.024, 0.24, 2.3, 19], "900 K": [0.017, 0.17, 1.7, 16]}}, "fermi_level_below_the_valence_band_top_eV": {"300 K": [-0.11, -0.04, 0.03, 0.13], "600 K": [-0.3, -0.18, -0.06, 0.08], "900 K": [-0.53, -0.35, -0.17, 0.02]}, "conductivity_mass_in_electron_masses": {"300 K": [1.1, 1.1, 1.2, 1.6], "600 K": [1.6, 1.6, 1.7, 1.9], "900 K": [2.1, 2.1, 2.1, 2.3]}, "seebeck_mass_in_electron_masses": {"300 K": [1.9, 1.9, 2.1, 5.2], "600 K": [4.0, 4.0, 4.2, 5.4], "900 K": [4.8, 4.8, 4.9, 5.1]}, "highest_power_factor_over_relaxation_time_1e10_W_per_m_K2_s": {"300 K": 30, "600 K": 68, "900 K": 82}, "doping_at_that_power_factor_per_cm3": {"300 K": 1e+21, "600 K": 1e+21, "900 K": 1e+21}, "seebeck_coefficient_at_that_power_factor_microvolt_per_K": {"300 K": 133, "600 K": 213, "900 K": 256}, "gap_of_these_bands_eV": 4.19}, "ground_state": {"method": "r²SCAN", "program": "dft", "energy_above_hull_meV_per_atom": 29, "magnetic_order": "none"}, "notes_on_the_results": {"notes": ["The bands are r²SCAN's, corrected by a fit to HSE06's own levels at 58 k-points. Near the edges the fit misses a point that is left out of it by about 2 meV, on average.", "The bands have a gap of 4.19 eV, against a gap of 3.32 eV in r²SCAN with spin–orbit coupling.", "Within 0.3 eV of their top, the valence bands have maxima at the zone-boundary point k = (0.5, 0.5, 0) (2 valleys), at a point near k = (0.59, 0, 0.01) (4 valleys, 0.13 eV lower), at Γ (one valley, 0.18 eV lower) and at Γ (one valley, shared by 2 bands, 0.23 eV lower). Here k is in the reciprocal axes of the conventional cell. Valleys with a barrier of under 15 meV between them count as one.", "The highest power factor is sought among the dopings of 10¹⁷ to 10²¹ per cm³ that give the coefficient the carriers' own sign, and leave the Fermi level within 0.5 eV of the gap. At 300, 600 and 900 K it is still rising at one of those limits."], "on_the_method": {"known_error": "In our only tests with gaps over 1 eV in r²SCAN, on three oxides and TiCoSb, whose gaps reach 2.2 eV, it fell short of all 14 measured coefficients, typically by a third."}}, "run_times": {"this_property": ["r²SCAN+SOC single point with band energies, 2 runs (8 atoms, 5×5×5 k-mesh): 7 s (bands at 50 k-points) and 16 s (bands at 179 k-points) on 16 vCPUs (AMD EPYC).", "r²SCAN+SOC single point with band energies, 3 runs (8 atoms, 5×5×5 k-mesh): from 12 s (bands at 10 k-points) to 17 s (bands at 23 k-points) on 4 vCPUs (AMD EPYC), summing to 44 s.", "Gaussian-process model of a hybrid's correction to the bands, 3 runs: 1 to 2 s each on 4 vCPUs, summing to 5 s.", "HSE06+SOC single point with band energies, 2 runs (8 atoms, 75 k-points, light settings): 70 s (bands at 20 k-points) and 78 s (bands at 26 k-points) on 16 vCPUs (AMD EPYC).", "BoltzTraP2, band interpolation and Boltzmann transport (8 atoms, 12 bands, 200 irreducible k-points): 8 s on 4 vCPUs (Intel Xeon).", "BoltzTraP2, band interpolation and search for valleys (8 atoms, 12 bands, 200 irreducible k-points): 4 s on 4 vCPUs (Intel Xeon).", "Together these used 50 vCPU-minutes."]}}